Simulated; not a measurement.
{"film": "amorphous Ga₂O₃", "defect": "one H in an oxygen vacancy", "method": "Plane-wave PAW DFT in VASP 6.6.1, with the potentials In_d, Ga_d_GW, Zn, O and H, at 450 eV, in a periodic amorphous cell of about 72 metal atoms, made self-consistent at the one k-point (¼, ¼, ¼). Each run begins with a rough one in PBEsol, which in a charged cell gives a BRMIX warning, as it starts from neutral atoms. Every run is a single point at a structure that r²SCAN relaxed in our DFT code, in a cell that a learned potential had quenched. A defect's structure is a minimum from a search about one site. It needn't be the lowest there, nor its charge the stable one. The cell has one defect for about 100 O, and a uniform background cancels any charge. Its O are matched to the perfect film's by the least movement, which also names any vacant site, and a distance from the defect is from the nearest of that site and its H. r²SCAN and LAK are meta-GGAs, and HSE06 is a screened hybrid. A shift is a core electron's binding energy, as XPS sees it, less its element's mean in the perfect cell. An initial-state shift has no hole, and is that of the depth of r²SCAN's 1s level, for the metals too. A shift with the hole comes from the cost in total energy of taking an electron from one atom's O 1s, In 3d, Ga 2p or Zn 2p shell and out of the cell, while the valence electrons relax, without spin, and the atoms and the other core electrons are held. That cost less the 1s level's depth is set against its mean over eight O, or two atoms of that metal, drawn at random from the perfect cell, and the difference is added to the initial-state shift. A defect's cell is aligned with the perfect one on the levels of the half of the atoms that lie furthest from the defect. The atoms described are any hydroxyl's O, the nearest metal to any H on metal and, where electrons are trapped, the nearby metal or pair of metals whose spheres gain most s electrons in r²SCAN. Beside an H, those must also match the metals that hold the electrons in our DFT code. If that leaves no O or no metal, the most changed one is added, which is that within 4 Å whose 1s level the defect moves most, up or down. In, Ga and Zn count as bonded to O within 2.65, 2.35 and 2.5 Å, and to H within 2.45, 2.2 and 2.25, and H to O within 1.3.", "film's_making": "The film is modelled by 8 cubic, periodic and stoichiometric cells of 180 atoms, with no surface and no hydrogen of their own. A learned potential cooled each from a melt, at 10 K/ps from 1,900 to 700 K, at no pressure. r²SCAN relaxed the cells to zero pressure, though a cube keeps a shear stress of about 1 GPa, and aged them: it put a vacancy (neutral, and +2) or a proton at each O, or a hydride beside each metal atom, relaxed, undid that and relaxed again, and kept any form that was over 0.04 eV lower with no O–O or metal–metal bond. A wider search can still find lower ones. A sputtered or ALD film isn't made so, and its structure may differ.", "known_errors": "An initial-state shift can have the wrong sign beside a defect: in our first 450 or so defects, r²SCAN's hole added 0.4 to 1.0 eV at a hydroxyl, and took 0.3 to 1.0 eV from a metal with trapped electrons, 0.2 ± 0.1 from a hydride's metal and 0.1 ± 0.2 from an O beside a vacancy. Beside a charged defect that was alone, with no free carriers, the shifts would be roughly 0.2 eV higher for each positive charge and lower for each negative one, which can be 100% of them, and that isn't added. The few drawn atoms leave the zero of the shifts with a hole unsure by about 0.04 eV, or 8% of a shift of 0.5 eV. In five defects' cells, a cutoff of 600 eV or four k-points moved r²SCAN's shifts by at most 0.01 eV, or 2% of their mean size. Between gases, such shifts were within about 5% of those of PySCF with all electrons, though each metal had only two or three gases. No larger cell was tried, and no second code has repeated a film.", "lab_check": "Against hydroxyls' measured O 1s shifts in eight crystalline hydroxides and oxyhydroxides, r²SCAN's were 14% (0.16 eV) off on average, mostly too small, which passes our bar of 25%. LAK's and HSE06's were 12% off. In amorphous InGaZnO₄, ZnGa₂O₄ and ZnAl₂O₄, seven separations of O 1s from a metal's line, less the same in that metal's own oxide, were 92% (0.23 eV) off in r²SCAN, which misses that bar, though the sources themselves scatter by 0.1 to 0.3 eV. The shifts of metal–metal bonds in GaSe and InSe had the right sign and were 33% too small, but are too few for a test. No shift at a vacancy or a hydride was checked.", "series": "XPS shifts: single H atoms in oxygen vacancies in amorphous Ga₂O₃", "cell": {"name": "cell 1, site 178", "atoms_with_no_defect": "Ga72 O108", "side_Å": 12.95, "film's_density_g/cm³": 5.26}, "charge": "+1", "hydrogen_is": "H on metal", "metals_about_the_vacant_site_in_the_perfect_film": "Ga3", "atoms_within_4_Å_of_the_defect_or_described_below,_by_their_numbers_in_this_cell,_xyz_in_Å": "the vacant site: -0.20 0.02 0.00; H 179: 0.00 0.00 0.00; Ga 6: 0.73 -1.35 -0.59; Ga 58: 0.86 0.35 1.69; O 94: 1.91 -1.06 1.05; O 137: 0.27 -0.86 -2.48; O 116: 1.12 2.13 1.13; O 177: -0.88 0.84 2.50; O 173: -0.77 2.66 -0.86; O 157: -0.32 -2.81 -0.05; Ga 17: 1.09 2.56 -0.75; O 140: -2.98 1.09 0.33; Ga 31: -2.33 1.78 -1.28; O 141: 2.25 1.32 -1.72; O 170: -2.67 0.23 -2.19; Ga 40: -2.32 1.80 1.92; O 95: 1.90 -2.70 -1.20; Ga 0: 1.61 0.27 -3.12; O 136: -3.23 -2.22 -0.09; O 114: 1.39 0.20 3.50; Ga 5: -3.83 -0.91 -1.21", "atoms": [{"line": "O 1s of atom 177", "is": "the most changed O within 4 Å", "neighbours_(and_how_many_O_each_metal_has)": "Ga at 1.82 Å (4 O), Ga at 1.92 Å (5 O), Ga at 1.98 Å (4 O)", "from_the_defect_Å": 2.71, "in_the_perfect_film": "Ga at 1.80 Å (4 O), Ga at 1.88 Å (5 O), Ga at 2.02 Å (5 O)", "moved_from_there_Å": 0.15, "initial-state_shift_in_r²SCAN_eV": 0.17, "of_which_the_change_from_the_perfect_film_eV": 0.32, "shift_with_the_hole_eV": {"r²SCAN": 0.11, "LAK": 0.12, "HSE06": 0.13}}, {"line": "Ga 2p of atom 6", "is": "the nearest metal to an H on metal", "neighbours": "O at 1.87, 1.89, 2.01 and 2.04 Å; H at 1.65 Å; nearest metal Ga at 2.79 Å", "from_the_defect_Å": 1.65, "in_the_perfect_film": "O at 1.85, 1.88, 1.90, 2.00 and 2.02 Å; nearest metal Ga at 2.77 Å", "moved_from_there_Å": 0.08, "initial-state_shift_in_r²SCAN_eV": 0.21, "of_which_the_change_from_the_perfect_film_eV": 0.33, "shift_with_the_hole_eV": {"r²SCAN": 0.06, "LAK": 0.08, "HSE06": 0.05}}], "other_atoms_within_4_Å": {"columns": "the atom (and its neighbours), its distance from the defect in Å, its initial-state shift in r²SCAN, and the change in that from the perfect film, in eV", "rows": ["Ga 58 (4 O and 1 H, was 5 O) 1.93 0.32 0.43", "O 94 (Ga3) 2.42 -0.04 0.17", "O 137 (Ga3) 2.64 0.37 0.04", "O 116 (Ga3) 2.66 0.20 0.31", "O 173 (Ga3) 2.83 -0.08 0.10", "O 157 (Ga3) 2.83 -0.12 0.07", "Ga 17 (5 O) 2.88 0.27 0.29", "O 140 (Ga3) 3.00 0.02 0.12", "Ga 31 (4 O) 3.04 0.28 0.24", "O 141 (Ga3) 3.12 0.90 0.26", "O 170 (Ga3) 3.31 0.48 -0.27", "Ga 40 (4 O) 3.37 0.24 0.11", "O 95 (Ga3) 3.52 -0.15 -0.08", "Ga 0 (4 O) 3.52 0.29 0.02", "O 136 (Ga3) 3.77 -0.22 0.00", "O 114 (Ga3) 3.78 -0.01 0.11", "Ga 5 (4 O) 3.94 0.30 0.02"]}, "initial-state_shifts_in_r²SCAN_of_the_cell's_107_O": {"mean_change_from_the_perfect_film_of_the_12_within_4_Å_eV": 0.1, "greatest_eV": {"here": 0.9, "at_the_same_sites_in_the_perfect_film": 0.75}, "number_over_+0.8_eV": {"here": 1, "at_the_same_sites_in_the_perfect_film": 0}}, "rough_addition_to_the_shifts_beside_the_defect_if_it_were_alone,_with_no_background_or_free_carriers,_as_a_point_charge_in_the_film's_calculated_static_permittivity_eV": 0.23, "mean_seconds_for_one_hole_on_16_vCPUs,_with_the_last_two_starting_from_r²SCAN's_orbitals": {"the start in PBEsol": 418, "r²SCAN": 474, "LAK": 570, "HSE06": 2911}, "run_times": ["r²SCAN ground state, with core levels and field gradients, in VASP, 2 runs (180 atoms): 492 to 666 s each on 16 vCPUs (AMD EPYC).", "single points with a core hole in r²SCAN, then LAK, then HSE06, in VASP, 2 runs (180 atoms): 4,366 to 4,384 s each on 16 vCPUs (AMD EPYC).", "LAK ground state, with core levels and field gradients, in VASP (180 atoms): 745 s on 16 vCPUs (AMD EPYC).", "HSE06 ground state, with core levels and field gradients, in VASP (180 atoms): 2,524 s on 16 vCPUs (AMD EPYC)."]}